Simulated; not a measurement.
{"formula": "ScTi3Ru4", "space_group": "Pmmm", "property": "plasma frequency and Fermi velocity", "method": {"name": "r²SCAN", "program": "The DFT code and BoltzTraP2 26.3.1", "known_error": "In our tests on 28 metals, its plasma frequencies missed the measured ones by 13% in the median and were mostly too high, most of all in the magnets Fe and FeSn, at 1.7 and 2.6 times the measured."}, "notes": ["BoltzTraP2 interpolated the bands from 304 irreducible k-points. The sums over the Fermi surface are at 300 K, without spin–orbit coupling. The plasma frequency is Drude's, unscreened. All electrons are taken to have one mean free path λ, which isn't calculated. Correlations that make electrons heavier are left out."], "values": {"plasma_frequency_eV": 4.91, "rms_fermi_velocity_1e5_m_per_s": 7.36, "resistivity_times_mean_free_path_1e-16_ohm_m2": 15.8, "lowest_plasma_frequency_eV": 4.26, "highest_plasma_frequency_eV": 5.28, "resistivity_times_mean_free_path_along_best_axis_1e-16_ohm_m2": 13.4, "resistivity_times_mean_free_path_along_worst_axis_1e-16_ohm_m2": 21.1}, "structure": {"cell": {"a": 3.093, "b": 4.39, "c": 8.75}, "sites": [["Sc", "1a", 0, 0, 0], ["Ti", "1c", 0, 0, 0.5], ["Ti", "2r", 0, 0.5, 0.2515], ["Ru", "1f", 0.5, 0.5, 0], ["Ru", "1h", 0.5, 0.5, 0.5], ["Ru", "2s", 0.5, 0, 0.2606]], "relaxed_in": "r²SCAN", "starting_structure": "a calculated one from the Alexandria database"}, "ground_state": {"method": "r²SCAN", "program": "dft", "energy_above_hull_meV_per_atom": 8, "magnetic_order": "none"}, "notes_on_the_results": {"notes": ["The plasma frequency is 5.28 eV along a, 5.13 along b and 4.26 along c, with a root mean square of 4.91. On their own k-mesh, these sums have 0.25 states per eV and atom at the Fermi level.", "The resistivity times λ is 13.4 × 10⁻¹⁶ Ω m² along a, 14.6 along b and 21.1 along c, with a harmonic mean of 15.8."]}, "run_times": {"this_property": ["r²SCAN single point with band energies (8 atoms, 378 k-points, bands at 120 k-points): 19 s on 4 vCPUs (AMD EPYC).", "r²SCAN single point with band energies, 2 runs (8 atoms, 378 k-points): 8 s (bands at 304 k-points) and 9 s (bands at 320 k-points) on 16 vCPUs (AMD EPYC).", "BoltzTraP2, band interpolation and Boltzmann transport, 2 runs (8 atoms, 8 bands): 9 s (304 irreducible k-points) and 10 s (120 irreducible k-points) on 4 vCPUs (AMD EPYC).", "Together these used 7.1 vCPU-minutes."]}}